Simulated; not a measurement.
{"formula": "Ag2Mo2O7", "space_group": "P-1", "property": "point defect", "of": {"defect": "O vacancy", "site": ["O", "2i", 0.1669, 0.0537, 0.6667]}, "method": {"name": "DD-RSH-CAM supercell at one k-point, with the atoms held where r²SCAN left them after a search in PBEsol, and corrected for its size", "program": "VASP 6.6.1, with our DFT code for the band gap and the permittivities, and pydefect 0.10.1 for the correction", "known_error": "Seven anion vacancies' levels were 0.2 eV from measured ones on average."}, "notes": ["VASP then ran DD-RSH-CAM on three of the defect's structures and on the perfect cell, with the atoms held. Those are the states that were stable in r²SCAN or might become so, and the hybrid hasn't tested any other charge. The valence-band top is the perfect cell's highest level, moved by r²SCAN's step from its k-point to the true top, and the gap of 4.1 eV is DD-RSH-CAM's by our DFT code. DD-RSH-CAM's share of exact exchange falls from 100% at short range to 18% at long range, which is the inverse of the crystal's electronic permittivity, and is half way between at 0.3 Å. Where a band edge is made of d levels whose shell isn't full, DD-RSH-CAM's gap can be far too wide: by 1 to 3 eV in the monoxides from MnO to NiO (Liu et al., 2020, J. Phys.: Condens. Matter 32, 015502). In our tests it is 0.7 eV too wide in TiO₂, whose shell is empty, and in LiCoO₂, whose cobalt has no moment, it is 6.5 eV where HSE06 gives 4.2.", "The remaining notes are on the crystal's structure and ground state.", "r²SCAN puts Cu's and Ag's filled d levels too high, so such a compound's gap is typically 0.8 to 1.5 eV too narrow, and can close."], "caution": "Some of these results are doubtful; see the notes after them.", "structure": {"cell": {"a": 6.07, "b": 7.523, "c": 7.672, "alpha": 111.51, "beta": 92.5, "gamma": 113.14}, "sites": [["Ag", "2i", 0.2061, 0.2135, 0.2255], ["Ag", "2i", 0.2266, 0.7286, 0.5428], ["Mo", "2i", 0.2408, 0.7295, 0.0433], ["Mo", "2i", 0.3293, 0.3247, 0.7472], ["O", "2i", 0.075, 0.3789, 0.8928], ["O", "2i", 0.1388, 0.7502, 0.8383], ["O", "2i", 0.1669, 0.0537, 0.6667], ["O", "2i", 0.2501, 0.3902, 0.5647], ["O", "2i", 0.3571, 0.6409, 0.2682], ["O", "2i", 0.374, 0.9904, 0.2174], ["O", "2i", 0.4955, 0.3347, 0.0329]], "relaxed_in": "r²SCAN", "starting_structure": "a measured one from the Crystallography Open Database"}, "values": {"host_band_gap_eV": 4.07, "stable_charges": [2, 1, 0], "further_charges_may_be_stable": true, "transition_levels": [{"charges": "+2/+1", "above_valence_band_eV": 2.22, "below_conduction_band_eV": 1.85}, {"charges": "+1/0", "above_valence_band_eV": 3.31, "below_conduction_band_eV": 0.76}]}, "ground_state": {"method": "r²SCAN", "program": "our DFT code", "energy_above_hull_meV_per_atom": 0, "magnetic_order": "none"}, "notes_on_the_results": {"notes": ["Charges from +2 to 0 were calculated, in a supercell of 88 atoms whose images lie 10.0 Å apart. There, at one mean-value k-point, away from Γ, VASP relaxed seven defect structures with PBEsol, and then, with r²SCAN, the best at each charge that the defect held. A relaxation stops, often at its first step in the second functional, once it is predicted to gain under 4 meV more in the first or 8 meV in the second, and that gain is counted. One that runs out of steps may have up to 50 meV left. The size correction (after Kumagai and Oba) uses a static permittivity of 10 to 24 by axis. Of three sites it is on the one that is lowest at a charge of +2, by 0.02 and 0.02 eV in PBEsol. Its other charges were started only there, and on another site its levels may differ. Of the seven sites that O has, only three were calculated.", "As the Fermi level rises through the gap, the defect's charge goes from +2 to +1, then 0. (+2/+1) lies 2.22 eV above the valence-band top and 1.85 eV below the conduction-band bottom. (+1/0) lies 3.31 eV above the valence-band top and 0.76 eV below the conduction-band bottom. No negative state was found to be stable in the gap.", "Counting from the valence-band top, the study from r²SCAN's energies, in HSE06's gap of 3.1 eV, has (+2/+1) at 1.83 eV; (+1/0) not settled. That puts (+2/+1) 1.25 eV below HSE06's conduction-band bottom.", "At a charge of +2, its nearest Mo (at first 1.72 Å away) moves about 0.6 Å outwards. At a charge of +1, with one unpaired electron and 83% of the atoms' spin on one Mo, its nearest Mo (at first 1.72 Å away) moves about 0.55 Å outwards. At a charge of 0, its nearest Mo (at first 1.72 Å away) moves about 0.6 Å outwards.", "At a charge of +2, DD-RSH-CAM leaves a force of 1.2 eV/Å, net of any in the perfect cell, on an atom, so that state might gain up to some tenths of an eV by relaxing.", "No run was made at a negative charge, since the search stops where PBEsol shows no level of the defect's own for more electrons, so such a state isn't ruled out.", "Another form of this crystal is 2 meV per atom lower, so this one may be unstable to a distortion that this supercell can't hold."]}, "run_times": {"this_property": ["Our DFT code, r²SCAN DFPT permittivity and Born charges with their ground state (22 atoms, 64 k-points, further k-points of its own for the field's response): 39 s on 16 vCPUs (Intel Xeon).", "Our DFT code, RPA@r²SCAN dielectric matrix at one q-point with its ground state (22 atoms, 2 k-points, 1,220 empty bands, 150 eV screening cutoff): 41 s on 16 vCPUs (AMD EPYC).", "Our DFT code, DD-RSH-CAM single point (22 atoms, 36 k-points): 2.7 min on 16 vCPUs (Intel Xeon).", "Our DFT code, DD-RSH-CAM's screened stand-in single point with band energies (22 atoms, 36 k-points, bands at 2 k-points): 3.2 min on 16 vCPUs (AMD EPYC).", "Our DFT code, r²SCAN single point (22 atoms, 36 k-points): 15 s on 4 vCPUs (AMD EPYC).", "Our DFT code, HSE06 single point with band energies (22 atoms, 36 k-points, bands at 2 k-points): 2.8 min on 16 vCPUs (AMD EPYC).", "Our DFT code, r²SCAN single point with band energies (22 atoms, 64 k-points, bands at 4 k-points): 10 s on 16 vCPUs (AMD EPYC).", "Our DFT code, r²SCAN DFPT Γ-point phonons, permittivity and Born charges with their ground state (22 atoms, 64 k-points, further k-points of its own for the field's response): 92 s on 16 vCPUs (AMD EPYC).", "pydefect, finite-size charge corrections, 10 runs: 2 to 3 s each on 4 vCPUs, summing to 22 s.", "Its runs, timed or not, include those on the perfect crystal, and the semilocal search for the defect's structures."]}}